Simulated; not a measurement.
{"formula": "C6H8Cl2N2O2Zn", "space_group": "Pc", "property": "relaxed structure and formation energy", "method": {"name": "r²SCAN+rVV10", "program": "dft", "known_error": "On molecular and organic crystals with hydrogen in our tests, none with a Hubbard U, it put 14 formation energies 0.1 eV per atom below their measured enthalpies, and made volumes 5% too small, on average. Its competing phases and elements may have used one too. Put on one zero, their energies agreed within 0.13 meV per atom in nine of ten, but about one magnetic run in fifty ended in another state."}, "notes": ["The hull is built from a list of measured and predicted phases of these elements, in the same method. Most of those were relaxed by a learned potential and then loosely by DFT, which in a few left the potential's cell as it was.", "The formation energy leaves out zero-point energy, which matters with so much hydrogen.", "An organic compound can lie far above the hull and still keep, since its bonds change only over high barriers.", "The groups are judged by their atoms' distances, and leave out bonds to metals.", "A label such as N1 counts that element's sites, in the structure's order.", "The formation energy is relative to N₂ molecules, H₂ molecules, hcp Zn, graphite, O₂ molecules and Cl₂ molecules.", "Our list of phases has no other structure of this formula, so none was compared.", "The gap in r²SCAN+rVV10 is typically 20 to 30% too narrow, by our tests."], "structure": {"cell": {"a": 4.815, "b": 10.34, "c": 9.874, "beta": 102.95}, "sites": [["N", "2a", 0, 0.2068, 0], ["N", "2a", 0.1924, 0.2624, 0.8311], ["H", "2a", 0.1302, 0.0075, 1.0164], ["H", "2a", 0.1844, 0.2917, 0.6216], ["H", "2a", 0.1778, 0.4347, 0.7218], ["H", "2a", 0.375, 0.0794, 0.7973], ["H", "2a", 0.4985, 0.3455, 0.7381], ["H", "2a", 0.7279, 0.3019, 0.1034], ["H", "2a", 0.7382, 0.1319, 0.1221], ["H", "2a", 0.9632, 0.4026, 0.925], ["Zn", "2a", 0.6305, 0.2623, 0.4254], ["C", "2a", 0.0408, 0.3053, 0.9188], ["C", "2a", 0.0863, 0.231, 0.255], ["C", "2a", 0.1339, 0.0986, 0.9641], ["C", "2a", 0.2541, 0.1336, 0.8575], ["C", "2a", 0.2682, 0.3386, 0.7208], ["C", "2a", 0.8682, 0.2177, 0.118], ["O", "2a", 0.3463, 0.2253, 0.2516], ["O", "2a", 0.9984, 0.2466, 0.3641], ["Cl", "2a", 0.5908, 0.4657, 0.4918], ["Cl", "2a", 0.6743, 0.1135, 0.591]], "relaxed_in": "r²SCAN+rVV10", "before_relaxation": {"source": "a measured one from the Crystallography Open Database", "space_group": "Pc", "cell": {"a": 4.836, "b": 10.582, "c": 10.116, "beta": 102.18}, "sites": [["N", "2a", 0, 0.2124, 0], ["N", "2a", 0.1775, 0.2668, 0.8309], ["H", "2a", 0.1367, 0.026, 0.9972], ["H", "2a", 0.1606, 0.3052, 0.6346], ["H", "2a", 0.1923, 0.4268, 0.725], ["H", "2a", 0.3283, 0.0893, 0.8028], ["H", "2a", 0.4539, 0.3386, 0.7275], ["H", "2a", 0.7402, 0.2938, 0.1043], ["H", "2a", 0.7541, 0.1465, 0.1203], ["H", "2a", 0.9757, 0.3899, 0.9249], ["Zn", "2a", 0.6181, 0.2634, 0.4156], ["C", "2a", 0.0385, 0.3075, 0.9191], ["C", "2a", 0.0759, 0.2356, 0.2479], ["C", "2a", 0.1273, 0.1061, 0.9586], ["C", "2a", 0.2333, 0.1411, 0.8528], ["C", "2a", 0.2527, 0.3408, 0.7198], ["C", "2a", 0.8669, 0.2217, 0.1164], ["O", "2a", 0.3352, 0.2312, 0.246], ["O", "2a", 0.9838, 0.2498, 0.352], ["Cl", "2a", 0.5867, 0.461, 0.487], ["Cl", "2a", 0.6572, 0.114, 0.573]]}}, "values": {"formation_energy_eV_per_atom": -0.478, "energy_above_hull_meV_per_atom": 198, "cohesive_energy_eV_per_atom": 4.5, "band_gap_eV": 4.86, "gap_is_direct": false, "least_direct_gap_eV": 4.87, "density_g_per_cm3": 1.92, "volume_Å3_per_atom": 11.41, "magnetic_order": "none", "covalent_groups_of_non_metals_per_formula_unit": {"C6H8N2O2": 1}, "dimensions_of_bonding": 1, "is_polar": true, "nearest_neighbours_Å": {"H–C": 1.08, "C–O": 1.25, "N–C": 1.33, "Zn–O": 1.98, "Zn–Cl": 2.22}, "neighbours": {"N1 and N2": "3 C at 1.33 to 1.46 Å", "H1, H2, H3, H4, H5, H6, H7 and H8": "1 C at 1.08 to 1.09 Å", "Zn": "2 O at 1.98 and 2.00 Å (102° apart) and 2 Cl at 2.22 Å [ZnO₂Cl₂ tetrahedron, angles 102 to 116°]", "C1": "1 H at 1.08 Å and 2 N at 1.33 and 1.34 Å (N–C–N 108°)", "C2": "2 O at 1.25 and 1.26 Å (124° apart) and 1 C at 1.52 Å", "C3 and C4": "1 H at 1.08 Å, 1 C at 1.36 Å and 1 N at 1.38 Å (C–C–N 107°)", "C5": "3 H at 1.09 Å and 1 N at 1.46 Å", "C6": "2 H at 1.09 Å (108° apart), 1 N at 1.45 Å and 1 C at 1.52 Å (N–C–C 112°)", "O1 and O2": "1 C at 1.25 to 1.26 Å and 1 Zn at 1.98 to 2.00 Å (C–O–Zn 118 to 140°)", "Cl1 and Cl2": "1 Zn at 2.22 Å"}, "lowest_mixture_of_other_formulas": [{"formula": "NH4Cl", "space_group": "P-43m", "share_of_atoms": 0.571, "formation_energy_eV_per_atom": -0.706, "structure_is_from": "the Materials Project"}, {"formula": "C", "share_of_atoms": 0.262}, {"formula": "ZnCO3", "space_group": "R-3c", "share_of_atoms": 0.119, "formation_energy_eV_per_atom": -1.623, "structure_is_from": "the Materials Project"}, {"formula": "ZnO", "space_group": "P6_3mc", "share_of_atoms": 0.048, "formation_energy_eV_per_atom": -1.665, "structure_is_from": "the Materials Project"}], "energy_above_that_mixture_meV_per_atom": 198}, "measured": ["Measured at an unlisted temperature: a = 4.836 Å, b = 10.582 Å, c = 10.116 Å and β = 102.18° (Shi et al., Acta Crystallographica E, 2007; COD 2215640). The relaxed volume is 5.3% smaller. In the measured cell, the relaxed fractional coordinates put every atom but H within 0.13 Å of its measured place, and every H within 0.27 Å. A measured place of H is often rough, above all where it was found with X-rays, which hardly see H and put it too near the atom that it is bonded to.", "Measured: volume 12.05 Å³/atom (296 K, diffraction)."], "notes_on_the_results": {"notes": ["DFT reaches this structure both by itself and after a learned potential has taken the relaxation's first steps. No distortion of lower symmetry was looked for, except any that an order of spins or orbitals brings, so the crystal may be unstable against one.", "Its volume ends 5% smaller than in the measured structure from which it began. The calculation leaves out thermal and zero-point expansion.", "The strongest bonds, judged by their lengths, form chains, and the shortest contact between those is H–Cl at 2.46 Å. Between atoms other than H it is C–Cl at 3.29 Å.", "The relaxed crystal is itself among the listed phases, and the Materials Project or the COD lists a sample in its space group.", "No moments survive from a start with parallel spins.", "The band gap is indirect, from a point near k = (0.43, 0, −0.59) to the zone-boundary point k = (0.5, 0, 0). At their nearest, the two edges' k-points lie 0.27 Å⁻¹ apart. The least direct gap lies at a point near k = (0.45, 0, 0.22). Here k is in the reciprocal axes of the conventional cell."]}, "run_times": {"relaxation_and_ground_state": ["The learned potential PET-MAD, first guess at the structure, which DFT may not use (42 atoms): 17 s on 4 vCPUs (Intel Xeon).", "r²SCAN+rVV10 single point, 2 runs (42 atoms, 20 k-points, spin-polarised): 14 to 18 s each on 16 vCPUs (AMD EPYC).", "r²SCAN+rVV10 relaxation, 3 runs (42 atoms): from 25 s (84 k-points, 2 steps) to 37 s (20 k-points, 13 steps) on 16 vCPUs (AMD EPYC), summing to 88 s.", "r²SCAN+rVV10 single point with band energies, 3 runs (42 atoms, 24 k-points): from 14 s (bands at 11 k-points) to 27 s (bands at 73 k-points) on 16 vCPUs (AMD EPYC), summing to 63 s.", "Together these used 50 vCPU-minutes."]}}